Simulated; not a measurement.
{"formula": "AlF3", "space_group": "R-3c", "property": "phonon-limited carrier mobility", "of": {"carriers": "electrons"}, "method": {"name": "Iterated Boltzmann equation with all phonons and electron–phonon matrix elements in PBEsol at the structure given, dipoles and quadrupoles included, on bands that our own script fitted to HSE06's, without spin–orbit coupling", "program": "ABINIT 10.8.3, and our DFT code for HSE06's bands", "known_error": "It leaves out defects, dopants and two-phonon scattering, and in our tests on ten mobilities it gave 0.7 to 3.2 times the measured value, and typically 1.7 times."}, "notes": ["Values without an axis are means over directions.", "The acoustic phonons' share is that of the resistivity's mean over directions, on the coarser mesh of wavevectors.", "The remaining notes are on the crystal's structure and ground state.", "The gap of a halide in r²SCAN is typically 25 to 35% too narrow, by our tests."], "caution": "Some of these results are doubtful; see the notes after them.", "values": {"drift_mobility_300K_cm2_per_V_s": 65, "drift_mobility_by_axis_300K_cm2_per_V_s": {"a": 65, "c": 65}, "weighted_mobility_300K_cm2_per_V_s": 26, "diffusion_coefficient_300K_cm2_per_s": 1.7, "momentum_relaxation_time_300K_fs": 20, "acoustic_branches_share_of_resistance_to_nearest_5_percent": 0, "conductivity_mass_300K_in_electron_masses": 0.55, "density_of_states_mass_of_all_valleys_300K_in_electron_masses": 0.54, "effective_density_of_states_300K_1e19_per_cm3": 1.0, "modelled_seebeck_coefficient_at_1e18_per_cm3_300K_microvolt_per_K": -360, "modelled_highest_power_factor_300K_microwatt_per_cm_K2": 2.7, "electronic_permittivity": 1.9, "static_permittivity": 4.7, "highest_phonon_energy_meV": 101}, "structure": {"cell": {"a": 4.883, "c": 12.482}, "sites": [["Al", "6b", 0, 0, 0], ["F", "18e", 0.4134, 0, 0.25]], "relaxed_in": "r²SCAN", "starting_structure": "a measured one from the Crystallography Open Database"}, "ground_state": {"method": "r²SCAN", "program": "our DFT code", "energy_above_hull_meV_per_atom": 0, "magnetic_order": "none"}, "notes_on_the_results": {"notes": ["The electrons lie in one valley at Γ.", "The permittivities are PBEsol's, with its gap widened by 2.51 eV, as much as HSE06 widens it between PBEsol's edges. 1/ε∞ − 1/ε₀, together with the polar phonons' energy, sets how strongly those of long wavelength scatter. At shorter wavelengths the scattering keeps more of PBEsol's own screening.", "The Seebeck coefficient and the power factor are from a model with these carriers alone, in which the conductivity is a power of the energy, fitted to the Boltzmann equation's solution. The power factor is the highest within the doping that the model covers, at about 10¹⁹ per cm³. The model leaves out scattering by dopants, screening by their carriers, and phonon drag. In our tests on 19 samples of seven crystals, within the doping that it covers, it gave 0.3 to 1.4 times the measured Seebeck coefficients, and typically 0.8 times. It gave 1.2 to 6 times four measured power factors. Whether a crystal with so wide a gap can be doped that far isn't calculated. With a third as many wavevectors the power factor is 17% higher.", "With PBEsol's own bands (conductivity mass 0.56 mₑ) and electronic permittivity (2.0), the mobility would be about the same. With a third as many wavevectors for the carriers, the mobility is 11% higher, so a finer mesh would probably lower it further."]}, "run_times": {"this_property": ["ABINIT, PBEsol search for band valleys with its ground state (8 atoms): 3.7 min on 32 vCPUs (Intel Xeon).", "ABINIT, PBEsol DFPT electron–phonon coupling with its ground state and iterative Boltzmann mobilities (8 atoms, 4×4×4 q-mesh, k-meshes up to 44×44×44 near the band edge): 83 min on 60 vCPUs (Intel Xeon)."]}}